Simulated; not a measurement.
{"formula": "AgInTeS", "space_group": "Cc", "property": "quasiparticle band gap", "method": {"name": "G₀W₀ from r²SCAN with the DFT code's correction for the incomplete basis, without phonons or spin–orbit coupling, but for the values that name the coupling", "program": "The DFT code, with the basis correction from", "known_error": "In our tests on 29 compounds of Ag, G₀W₀ from r²SCAN with the basis correction and the self-energy's diagonal alone missed 16 measured band gaps by 0.2 eV on average (by 7% in the median) and by 0.4 at worst, and was too wide in 4 and too narrow in 12. It lay from 0.27 eV below to 0.70 eV above the 13 measured optical gaps, which excitons can lower, and differed from them by 9% in the median. Spin–orbit coupling was included in those tests."}, "notes": ["For the gap with spin–orbit coupling, each band edge is moved as the coupling moves it in r²SCAN."], "values": {"band_gap_eV": 1.32, "gap_type": "direct", "valence_top_at": "Γ", "conduction_bottom_at": "Γ", "least_direct_gap_eV": 1.32, "numerical_error_eV": 0.26, "quasiparticle_weight_at_valence_top": 0.75, "quasiparticle_weight_at_conduction_bottom": 0.78, "gap_between_the_same_states_in_r²SCAN_eV": 0.68, "gap_between_the_same_states_with_bare_exchange_eV": 6.4, "band_gap_with_spin_orbit_eV": 1.27, "least_direct_gap_with_spin_orbit_eV": 1.27}, "structure": {"cell": {"a": 8.691, "b": 8.729, "c": 7.32, "beta": 124.99}, "sites": [["Ag", "4a", 0, 0.1568, 0], ["In", "4a", 0.0345, 0.3861, 0.5001], ["Te", "4a", 0.1433, 0.1172, 0.7469], ["S", "4a", 0.1464, 0.3856, 0.2531]], "relaxed_in": "r²SCAN+rVV10", "starting_structure": "a calculated one from the Open Quantum Materials Database"}, "ground_state": {"method": "r²SCAN+rVV10", "program": "dft", "energy_above_hull_meV_per_atom": 34, "band_gap_eV": 0.65, "band_gap_with_spin_orbit_eV": 0.6, "magnetic_order": "none"}, "notes_on_the_results": {"notes": ["G₀W₀ starts from r²SCAN without rVV10, whose gap on this structure is 0.68 eV.", "On 64 k-points, with the screening and the empty bands cut off at 100 eV, G₀W₀'s gap is an unconverged 1.05 eV between the final edge states. Extrapolating the mesh, from 27 and 64 points, changes that by +0.06 eV. The DFT code's own correction for the incomplete basis, taken from two further runs on that finer mesh, one without it and one with it and with the program's own choice of bands and screening cutoff, changes it by +0.21 eV. The numerical error is about ±0.26 eV, mostly from the basis. The basis's share of that error isn't measured for this crystal, but is taken as 40% of the correction, and at least 0.25 eV.", "The compact d levels of Ag converge very slowly with the basis in GW, so where they form a band edge, the gap rests on the DFT code's correction for that basis, and may be off by a few tenths of an eV.", "As is usual, this G₀W₀ takes only the self-energy's diagonal, and linearises the quasiparticle equation. The weights Z are from the runs without the basis correction.", "The DFT code gives the quasiparticle levels and their correction for the basis, and our own scripts extrapolate them in k-points and interpolate them onto a denser mesh of k-points."]}, "run_times": {"this_property": ["G₀W₀@r²SCAN quasiparticle energies with their ground state, 2 runs (8 atoms, 571 bands, 100 eV screening cutoff): 16 s (3×3×3 k-mesh) and 45 s (4×4×4 k-mesh) on 16 vCPUs (AMD EPYC).", "r²SCAN+rVV10 single point with band energies, 2 runs (8 atoms, 5×5×5 k-mesh): 12 s (bands at 1 k-point) and 18 s (bands at 25 k-points) on 4 vCPUs (AMD EPYC).", "G₀W₀@r²SCAN quasiparticle energies without the basis correction, with their ground state (8 atoms, 4×4×4 k-mesh, 571 bands, 100 eV screening cutoff): 7.6 min on 4 vCPUs (Intel Xeon).", "G₀W₀@r²SCAN quasiparticle energies with the basis correction, with their ground state (8 atoms, 4×4×4 k-mesh, 345 bands, 100 eV screening cutoff): 5.9 min on 4 vCPUs (Intel Xeon).", "r²SCAN single point, 2 runs (8 atoms): 7 s (45 k-points) and 15 s (180 k-points) on 4 vCPUs (AMD EPYC).", "r²SCAN single point with band energies (8 atoms, 5×5×5 k-mesh, bands at 171 k-points): 21 s on 16 vCPUs (AMD EPYC).", "r²SCAN single point with band energies (8 atoms, 5×5×5 k-mesh, bands at 5 k-points): 23 s on 4 vCPUs (AMD EPYC).", "r²SCAN+SOC single point with band energies (8 atoms, 75 k-points, with a search for the band edges over many further k-points): 26 s on 16 vCPUs (AMD EPYC).", "r²SCAN single point with band energies (8 atoms, 5×5×5 k-mesh, bands at 1 k-point): 13 s on 4 vCPUs (AMD EPYC).", "Together these used 89 vCPU-minutes."]}}